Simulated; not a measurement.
{"formula": "Hg5TeSe4", "space_group": "P3m1", "property": "surface energy and work function", "of": {"face": "(1 0 -1 1)", "terminations": ["Hg, with Se at 0.28 Å, Hg at 0.74 Å, Hg at 0.89 Å and Se at 1.02 Å beneath it as cut", "Se, with Hg at 0.28 Å and Se at 0.79 Å beneath it as cut"]}, "method": {"name": "r²SCAN+rVV10 on a slab", "program": "dft", "known_error": "In our r²SCAN tests, work functions were 0.2 eV too low on average and up to 0.7 (37 faces of 16 crystals), and five elements' mean surface energies within 21% of measurement; compounds' are untested."}, "notes": ["The surface stress is rough: in our test on one face of a metal, it went from 0.8 to 1.9 N/m with the mesh and the thickness.", "The cut isn't flat, but goes round some atoms.", "The cut breaks 5.7 Hg–Se (2.67 to 2.68 Å) and 1.3 Hg–Te (2.78 Å) bonds per nm², for the two new faces together.", "The slab's two sides differ, so its energy and stress are their means, and any pair of numbers is in the order of the terminations.", "The slab is bare and stoichiometric. A learned potential (PET-OMat) chose its cut and starting positions, from which r²SCAN+rVV10 relaxed it, with its middle held. A reconstruction may have been missed, and no other thickness was tried.", "The values leave out spin–orbit coupling."], "caution": "Some of these results are doubtful; see the notes after them.", "values": {"mean_surface_energy_J_per_m2": 0.38, "work_function_eV": [5.56, 5.72], "mean_tensile_surface_stress_averaged_over_directions_N_per_m": 0.4, "outer_atoms_move_out_from_slab_middle_A": [{"Hg": -0.85}, {"Se": -0.06}]}, "structure": {"cell": {"a": 4.396, "c": 36.018}, "sites": [["Hg", "1a", 0, 0, 0], ["Hg", "1a", 0, 0, 0.1952], ["Hg", "1a", 0, 0, 0.3903], ["Hg", "1a", 0, 0, 0.586], ["Hg", "1a", 0, 0, 0.7934], ["Hg", "1b", "1/3", "2/3", 0.0976], ["Hg", "1b", "1/3", "2/3", 0.2927], ["Hg", "1b", "1/3", "2/3", 0.4878], ["Hg", "1b", "1/3", "2/3", 0.6958], ["Hg", "1b", "1/3", "2/3", 0.903], ["Te", "1a", 0, 0, 0.6645], ["Te", "1a", 0, 0, 0.8717], ["Se", "1a", 0, 0, 0.0741], ["Se", "1a", 0, 0, 0.2693], ["Se", "1a", 0, 0, 0.4646], ["Se", "1b", "1/3", "2/3", 0.1717], ["Se", "1b", "1/3", "2/3", 0.367], ["Se", "1b", "1/3", "2/3", 0.5622], ["Se", "1b", "1/3", "2/3", 0.7693], ["Se", "1b", "1/3", "2/3", 0.9764]], "relaxed_in": "r²SCAN+rVV10", "starting_structure": "a calculated one from the Alexandria database", "slab": {"atoms": 60, "thickness_A": 11.4, "surface_cell": {"a": 4.4, "b": 36.29, "gamma": 86.5}}}, "ground_state": {"method": "r²SCAN+rVV10", "program": "dft", "energy_above_hull_meV_per_atom": 34, "magnetic_order": "none"}, "notes_on_the_results": {"notes": ["Relaxing moves Hg atoms by up to 1.2 Å, so the values are of a face that has rearranged, and may no longer end as it was cut.", "The atoms of so soft a crystal can stay where the learned potential left them, with forces under the limit, so the outer atoms' moves are unsure.", "Another cut of this face gives 0.31 J/m², as the mean of its two sides.", "The remaining notes are on the crystal's structure and ground state.", "The ground state's bands, in r²SCAN+rVV10, touch or overlap only slightly, and that functional can close a real gap."]}, "run_times": {"this_property": ["The learned potential PET-OMat, first guess at the structure, which DFT may not use (20 atoms): 7 s on 4 vCPUs (AMD EPYC).", "The learned potential PET-OMat, screening and relaxations of candidate slabs, 3 runs (at most 112 atoms): from 56 s (1 face) to 4.8 min (14 faces) on 16 vCPUs (AMD EPYC), summing to 6.8 min.", "r²SCAN+rVV10 relaxation in a fixed cell, 2 runs (cell with vacuum): 3.3 min (60 atoms, 9 k-points, 6 steps) and 6.5 min (100 atoms, 5 k-points, 7 steps) on 16 vCPUs (AMD EPYC).", "r²SCAN+rVV10 single point, 3 runs: from 10 s (20 atoms, 468 k-points) to 15 s (100 atoms, 16 k-points, cell with vacuum) on one H100 GPU, summing to 35 s.", "r²SCAN+rVV10 single point (60 atoms, 26 k-points, cell with vacuum): 5.3 min on 16 vCPUs (AMD EPYC).", "r²SCAN+rVV10 single point with band energies (100 atoms, 16 k-points, bands at 11 k-points, cell with vacuum): 32 min on 16 vCPUs (AMD EPYC).", "r²SCAN+rVV10 single point with band energies (60 atoms, 26 k-points, bands at 15 k-points, cell with vacuum): 5.2 min on 16 vCPUs (AMD EPYC).", "r²SCAN+rVV10 relaxation in a fixed cell, 2 runs (60 atoms, 9 k-points, cell with vacuum, 6 steps): 4.0 to 4.5 min each on 16 vCPUs (AMD EPYC).", "r²SCAN+rVV10 single point, 3 runs: from 3.3 min (20 atoms, 468 k-points) to 4.4 min (60 atoms, 26 k-points, cell with vacuum) on 16 vCPUs (AMD EPYC), summing to 12 min.", "Together these used 21 vCPU-hours and 35 s of an H100.", "These runs were for 4 cuts of its faces together."]}}